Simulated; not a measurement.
{"material": "amorphous Hf₀.₉Ca₀.₁O₁.₉ on InAlAs₂", "family": "amorphous insulators on silicon, germanium and other cubic channels", "design": {"channel": "InAlAs2", "host": "Hf", "guest": "Ca", "share": 0.1, "nitrogen": 0}, "what": "one periodic stack of amorphous Hf₀.₉Ca₀.₁O₁.₉ and InAlAs₂(001), with two interfaces", "formula": "Al24Ca5Hf43In24As40O103", "method": "A stack is periodic, with two abrupt interfaces on InAlAs₂(001), and has no native oxide, interlayer, hydrogen or fixed charge. Both of the channel's faces end in Al and In. The insulator has just enough extra anions to take the electrons of the faces' cut bonds. The channel is an unstrained, ordered cell of eight atoms, and not a random alloy. The insulator was melted and quenched between the faces by the learned potential PET-MAD, with every mass set to 25 u, under restraints that keep the channel whole, its back bonds free of anions, the anions apart and the film unpolarised. Then r²SCAN relaxed it for up to about eight steps at one k-point, with the channel's inner planes held, and lined up the two sides by the potentials at their atoms. The insulator's edges are medians over 6 cells of the glass alone, which PET-MAD quenched and r²SCAN relaxed. They are from PBE0 with 1/ε∞ of exact exchange, in one snapshot of PET-MAD's zero-point and 300 K vibrations. The channel's edges are HSE06's at r²SCAN's lattice, with the valence edge raised as spin–orbit coupling raises r²SCAN's. The code is our DFT code, but for the channel's lattice and spin–orbit shift and the glass's ε∞, which are VASP's.", "check_against_measurements": {"summary": "This method failed its check, against internal photoemission from one group on 12 channels and photoemission from seven groups on silicon. Between channels, a change in the insulator's conduction edge over the channel's valence edge was 0.68 eV off (root mean square), where 0.5 was allowed and predicting no change gives 0.70. A change of insulator was 0.69 eV off for electrons, against 0.64, and 0.87 for holes, against 0.92. Without silica, both were about twice as far off as predicting no change. Against internal photoemission, the conduction edges of insulators other than silica lay 0.5 eV too low on silicon, on average, and 0.5 eV too high on germanium. Barriers for holes were 0.7 eV too high on average, and Al₂O₃'s and HfO₂'s on silicon 0.9 to 2.3 eV too high. Nine of the alloy channels weren't compared, SiGe among them. The channel's gap, which the barrier for electrons subtracts, is unchecked, as are the density, the permittivity and the bonds.", "properties": {}}, "caveats": ["The potential feels no long-range field, and it sets where the ions near the interface end up, and so the interface's dipole. Melting eight pairs again in r²SCAN moved their mean barriers by up to 0.7 eV, and the standard errors leave that out.", "A stack has a gap if r²SCAN gives it over 0.3 eV at its one k-point. The others are averaged in, and the mean is unsound if they are the majority.", "By our own rule, a cell is partly crystallised if its cations' strongest Bragg peak is over half a perfect crystal's. Glassy ones have 0.15 to 0.4 of it, and some lie between.", "The hybrid's gaps of these glasses can miss those of real films by about 2 eV either way. Silica's is 9.9 eV against a measured 8.9 (Afanas'ev and Stesmans, 2000)."], "this_stack": {"electron_barrier_ev": 1.779, "hole_barrier_ev": 3.095, "r2scan_gap_at_one_k_point_ev": 1.967}, "mean_of_all_stacks": {"electron_barrier_ev": 2.004, "hole_barrier_ev": 2.871, "percent_with_a_gap": 100.0}, "partly_crystallised": false, "strongest_bragg_peak_of_the_cations": 0.343, "mean_atom_of_the_channel_faces": {"bonds_to_insulator_anions": 2.25, "bonds_to_insulator_cations": 0.062, "bonds_along_the_face": 0.0, "share_with_under_four_bonds": 0.0}, "largest_force_left_ev_angstrom": 0.124, "quench_ps": 14.1, "structure_from_learned_potential": {"lattice_angstrom": [[11.771, 0.0, 0.0], [0.0, 11.771, 0.0], [0.0, 0.0, 31.994]], "sites_fractional": [["Al", 0.9754, 0.979, 0.4542], ["In", 0.2922, 0.266, 0.4603], ["Al", 0.9953, 0.4821, 0.4703], ["In", 0.2638, 0.77, 0.4558], ["Al", 0.5037, 0.9781, 0.4822], ["In", 0.764, 0.2802, 0.4483], ["Al", 0.4858, 0.5104, 0.4728], ["In", 0.7752, 0.7576, 0.4569], ["As", 0.1202, 0.3703, 0.4204], ["As", 0.4039, 0.116, 0.4169], ["As", 0.1121, 0.8732, 0.4111], ["As", 0.387, 0.6217, 0.4152], ["As", 0.5965, 0.3795, 0.4126], ["As", 0.8795, 0.1229, 0.41], ["As", 0.6125, 0.8742, 0.4208], ["As", 0.9001, 0.6148, 0.4161], ["Al", 0.0042, 0.2503, 0.369], ["In", 0.2556, 0.0086, 0.3694], ["Al", 0.9998, 0.7441, 0.3673], ["In", 0.2467, 0.4982, 0.3696], ["Al", 0.4997, 0.2453, 0.3676], ["In", 0.74, 0.9944, 0.3682], ["Al", 0.5021, 0.7505, 0.3699], ["In", 0.7473, 0.4988, 0.3698], ["As", 0.1142, 0.125, 0.3219], ["As", 0.3858, 0.375, 0.3219], ["As", 0.1142, 0.625, 0.3219], ["As", 0.3858, 0.875, 0.3219], ["As", 0.6142, 0.125, 0.3219], ["As", 0.8858, 0.375, 0.3219], ["As", 0.6142, 0.625, 0.3219], ["As", 0.8858, 0.875, 0.3219], ["Al", 0.0, 0.0, 0.2759], ["In", 0.25, 0.25, 0.2759], ["Al", 0.0, 0.5, 0.2759], ["In", 0.25, 0.75, 0.2759], ["Al", 0.5, 0.0, 0.2759], ["In", 0.75, 0.25, 0.2759], ["Al", 0.5, 0.5, 0.2759], ["In", 0.75, 0.75, 0.2759], ["As", 0.1142, 0.375, 0.2299], ["As", 0.3858, 0.125, 0.2299], ["As", 0.1142, 0.875, 0.2299], ["As", 0.3858, 0.625, 0.2299], ["As", 0.6142, 0.375, 0.2299], ["As", 0.8858, 0.125, 0.2299], ["As", 0.6142, 0.875, 0.2299], ["As", 0.8858, 0.625, 0.2299], ["Al", 0.0, 0.25, 0.184], ["In", 0.25, 0.0, 0.184], ["Al", 0.0, 0.75, 0.184], ["In", 0.25, 0.5, 0.184], ["Al", 0.5, 0.25, 0.184], ["In", 0.75, 0.0, 0.184], ["Al", 0.5, 0.75, 0.184], ["In", 0.75, 0.5, 0.184], ["As", 0.1142, 0.125, 0.138], ["As", 0.3858, 0.375, 0.138], ["As", 0.1142, 0.625, 0.138], ["As", 0.3858, 0.875, 0.138], ["As", 0.6142, 0.125, 0.138], ["As", 0.8858, 0.375, 0.138], ["As", 0.6142, 0.625, 0.138], ["As", 0.8858, 0.875, 0.138], ["Al", 0.994, 0.0056, 0.0939], ["In", 0.2467, 0.2587, 0.0885], ["Al", 0.9986, 0.5032, 0.0928], ["In", 0.2577, 0.7418, 0.0919], ["Al", 0.4985, 0.0059, 0.09], ["In", 0.7452, 0.2547, 0.0911], ["Al", 0.5, 0.4996, 0.0892], ["In", 0.7389, 0.7594, 0.0894], ["As", 0.1139, 0.3965, 0.0439], ["As", 0.4, 0.1464, 0.0405], ["As", 0.1173, 0.8816, 0.055], ["As", 0.3851, 0.6171, 0.0412], ["As", 0.6189, 0.3804, 0.0393], ["As", 0.8788, 0.1252, 0.0466], ["As", 0.5997, 0.88, 0.0398], ["As", 0.8832, 0.6297, 0.0469], ["Al", 0.9856, 0.2695, 0.0059], ["In", 0.2684, 0.992, 0.0122], ["Al", 0.0061, 0.7592, 0.008], ["In", 0.2284, 0.5325, 0.9879], ["Al", 0.5322, 0.2529, 0.9849], ["In", 0.7282, 0.0245, 0.9978], ["Al", 0.4628, 0.7632, 0.9916], ["In", 0.7786, 0.4908, 0.9969], ["O", 0.3429, 0.8476, 0.982], ["O", 0.5062, 0.1679, 0.8746], ["Hf", 0.6157, 0.791, 0.8974], ["O", 0.1782, 0.972, 0.9536], ["Hf", 0.1398, 0.7272, 0.6757], ["O", 0.6274, 0.2206, 0.6523], ["O", 0.2758, 0.4952, 0.5707], ["Hf", 0.3623, 0.6535, 0.8838], ["O", 0.2959, 0.2849, 0.6888], ["O", 0.4631, 0.6229, 0.5115], ["O", 0.0009, 0.6057, 0.8538], ["O", 0.9856, 0.2597, 0.5518], ["Hf", 0.6323, 0.5786, 0.7043], ["O", 0.5625, 0.2986, 0.5631], ["O", 0.7045, 0.5068, 0.6517], ["O", 0.7407, 0.9976, 0.6756], ["O", 0.8187, 0.2236, 0.6925], ["O", 0.2682, 0.8069, 0.8868], ["Hf", 0.6235, 0.9041, 0.5859], ["O", 0.7785, 0.5064, 0.9299], ["Hf", 0.4739, 0.2301, 0.8175], ["O", 0.7667, 0.9941, 0.9341], ["O", 0.9312, 0.0389, 0.6484], ["O", 0.2008, 0.72, 0.7387], ["O", 0.9891, 0.0366, 0.8979], ["O", 0.5943, 0.4005, 0.7156], ["Hf", 0.4097, 0.0301, 0.7346], ["Hf", 0.8679, 0.3624, 0.913], ["O", 0.7235, 0.0563, 0.5857], ["O", 0.3067, 0.6534, 0.9423], ["O", 0.2305, 0.0481, 0.7352], ["Hf", 0.3524, 0.0956, 0.5579], ["O", 0.9691, 0.51, 0.7735], ["O", 0.7807, 0.2836, 0.6005], ["O", 0.1508, 0.6299, 0.6245], ["O", 0.7735, 0.7106, 0.5209], ["O", 0.9955, 0.7198, 0.5691], ["Ca", 0.3975, 0.9357, 0.8475], ["O", 0.5464, 0.8641, 0.6429], ["Hf", 0.1459, 0.6171, 0.559], ["Hf", 0.3409, 0.3272, 0.9073], ["O", 0.4022, 0.3939, 0.4958], ["O", 0.8957, 0.8835, 0.4849], ["O", 0.6941, 0.5878, 0.7601], ["Hf", 0.9093, 0.8997, 0.9196], ["O", 0.1374, 0.1345, 0.6463], ["Hf", 0.0049, 0.4348, 0.8313], ["O", 0.8854, 0.3475, 0.9767], ["O", 0.9346, 0.8564, 0.9771], ["Hf", 0.4047, 0.3897, 0.5592], ["O", 0.9357, 0.2777, 0.8092], ["O", 0.053, 0.8033, 0.9003], ["O", 0.0664, 0.1912, 0.9725], ["Hf", 0.6195, 0.1437, 0.5454], ["Ca", 0.823, 0.6412, 0.6238], ["O", 0.7856, 0.8776, 0.7427], ["Hf", 0.6926, 0.9961, 0.7846], ["O", 0.3572, 0.8664, 0.7456], ["O", 0.469, 0.3708, 0.6436], ["O", 0.7383, 0.7123, 0.6814], ["Hf", 0.0794, 0.9963, 0.6197], ["Hf", 0.6173, 0.6853, 0.8035], ["O", 0.7247, 0.0842, 0.8411], ["O", 0.7757, 0.8278, 0.5938], ["O", 0.8291, 0.0865, 0.76], ["Hf", 0.3787, 0.6851, 0.7352], ["O", 0.7455, 0.2273, 0.5137], ["O", 0.0407, 0.7994, 0.7925], ["O", 0.0382, 0.603, 0.6995], ["O", 0.9856, 0.9827, 0.5647], ["O", 0.4145, 0.4936, 0.8725], ["O", 0.879, 0.3952, 0.4837], ["Hf", 0.8996, 0.9847, 0.7106], ["O", 0.0168, 0.1074, 0.7263], ["O", 0.2415, 0.1933, 0.5183], ["Hf", 0.9205, 0.2429, 0.7473], ["O", 0.5087, 0.093, 0.595], ["Hf", 0.6472, 0.0976, 0.9003], ["Hf", 0.8298, 0.6248, 0.8663], ["Hf", 0.1195, 0.1097, 0.9254], ["Hf", 0.7857, 0.1365, 0.6374], ["Ca", 0.3556, 0.5705, 0.6313], ["O", 0.6319, 0.5158, 0.4868], ["O", 0.3369, 0.3174, 0.8426], ["O", 0.3944, 0.9255, 0.5746], ["Ca", 0.6033, 0.445, 0.8906], ["O", 0.3926, 0.8778, 0.4892], ["O", 0.7944, 0.7748, 0.8993], ["O", 0.0596, 0.5312, 0.5158], ["O", 0.4795, 0.7562, 0.8601], ["O", 0.6236, 0.171, 0.7799], ["O", 0.057, 0.0734, 0.4811], ["O", 0.0303, 0.8641, 0.7062], ["Hf", 0.2028, 0.7997, 0.9437], ["O", 0.235, 0.7207, 0.521], ["O", 0.4461, 0.6123, 0.7895], ["O", 0.6464, 0.624, 0.8639], ["O", 0.2442, 0.6242, 0.8395], ["O", 0.7545, 0.4885, 0.5679], ["O", 0.3545, 0.7277, 0.5966], ["O", 0.5479, 0.73, 0.9483], ["Hf", 0.657, 0.2474, 0.7211], ["Hf", 0.3649, 0.8678, 0.635], ["O", 0.3209, 0.7321, 0.6745], ["Hf", 0.0845, 0.132, 0.5348], ["O", 0.351, 0.2409, 0.5914], ["O", 0.8302, 0.4471, 0.8538], ["O", 0.5266, 0.506, 0.5812], ["Hf", 0.8422, 0.342, 0.5436], ["O", 0.4826, 0.3338, 0.9431], ["O", 0.1616, 0.435, 0.8014], ["Hf", 0.1229, 0.7541, 0.8447], ["Hf", 0.1051, 0.4876, 0.7395], ["O", 0.018, 0.3558, 0.8881], ["O", 0.7533, 0.253, 0.892], ["O", 0.2231, 0.885, 0.8168], ["O", 0.2855, 0.5095, 0.7384], ["Hf", 0.6393, 0.6017, 0.5378], ["O", 0.5758, 0.9751, 0.7368], ["O", 0.6117, 0.9674, 0.524], ["O", 0.7704, 0.3204, 0.7619], ["O", 0.483, 0.1968, 0.7121], ["O", 0.1923, 0.0436, 0.5736], ["O", 0.3842, 0.0306, 0.6663], ["O", 0.1832, 0.8744, 0.6394], ["O", 0.6195, 0.1464, 0.9643], ["O", 0.798, 0.6988, 0.8148], ["O", 0.458, 0.5603, 0.695], ["O", 0.2633, 0.1788, 0.9082], ["O", 0.5706, 0.7571, 0.5607], ["Hf", 0.3299, 0.4718, 0.8102], ["Hf", 0.893, 0.8341, 0.5476], ["O", 0.562, 0.9489, 0.8954], ["O", 0.0666, 0.325, 0.7229], ["O", 0.4686, 0.1124, 0.5104], ["Ca", 0.8986, 0.6954, 0.7559], ["Hf", 0.1653, 0.1807, 0.7023], ["Hf", 0.6361, 0.3899, 0.6142], ["Hf", 0.451, 0.191, 0.6457], ["Hf", 0.1735, 0.8819, 0.759], ["Hf", 0.417, 0.3911, 0.7124], ["O", 0.2413, 0.4213, 0.9389], ["O", 0.6295, 0.8549, 0.8122], ["O", 0.6068, 0.3422, 0.8319], ["O", 0.5501, 0.7374, 0.7276], ["Hf", 0.4025, 0.764, 0.5396], ["O", 0.4137, 0.0794, 0.795], ["O", 0.113, 0.6864, 0.9805], ["Hf", 0.7487, 0.2585, 0.8222], ["Hf", 0.6522, 0.8562, 0.6966], ["O", 0.4214, 0.3586, 0.7737]]}, "structure_after_r2scan": {"lattice_angstrom": [[11.771, 0.0, 0.0], [0.0, 11.771, 0.0], [0.0, 0.0, 31.994]], "sites_fractional": [["Al", 0.9744, 0.9777, 0.4551], ["In", 0.2919, 0.2628, 0.4614], ["Al", 0.9954, 0.4794, 0.4718], ["In", 0.2633, 0.7684, 0.4565], ["Al", 0.5054, 0.9724, 0.4835], ["In", 0.7626, 0.2801, 0.4499], ["Al", 0.4879, 0.505, 0.4729], ["In", 0.7753, 0.7552, 0.4579], ["As", 0.1207, 0.3675, 0.4216], ["As", 0.4032, 0.1147, 0.4172], ["As", 0.1114, 0.8715, 0.4119], ["As", 0.3876, 0.6215, 0.4161], ["As", 0.5962, 0.3774, 0.4128], ["As", 0.879, 0.1238, 0.4114], ["As", 0.6131, 0.8717, 0.4216], ["As", 0.9003, 0.6134, 0.417], ["Al", 0.0041, 0.2494, 0.3694], ["In", 0.2543, 0.0073, 0.3697], ["Al", 0.9992, 0.7431, 0.3677], ["In", 0.2464, 0.4976, 0.3703], ["Al", 0.4981, 0.2441, 0.3674], ["In", 0.7406, 0.9948, 0.3688], ["Al", 0.5011, 0.7495, 0.3701], ["In", 0.7472, 0.4986, 0.3701], ["As", 0.1142, 0.125, 0.3219], ["As", 0.3858, 0.375, 0.3219], ["As", 0.1142, 0.625, 0.3219], ["As", 0.3858, 0.875, 0.3219], ["As", 0.6142, 0.125, 0.3219], ["As", 0.8858, 0.375, 0.3219], ["As", 0.6142, 0.625, 0.3219], ["As", 0.8858, 0.875, 0.3219], ["Al", 0.0, 0.0, 0.2759], ["In", 0.25, 0.25, 0.2759], ["Al", 0.0, 0.5, 0.2759], ["In", 0.25, 0.75, 0.2759], ["Al", 0.5, 0.0, 0.2759], ["In", 0.75, 0.25, 0.2759], ["Al", 0.5, 0.5, 0.2759], ["In", 0.75, 0.75, 0.2759], ["As", 0.1142, 0.375, 0.2299], ["As", 0.3858, 0.125, 0.2299], ["As", 0.1142, 0.875, 0.2299], ["As", 0.3858, 0.625, 0.2299], ["As", 0.6142, 0.375, 0.2299], ["As", 0.8858, 0.125, 0.2299], ["As", 0.6142, 0.875, 0.2299], ["As", 0.8858, 0.625, 0.2299], ["Al", 0.0, 0.25, 0.184], ["In", 0.25, 0.0, 0.184], ["Al", 0.0, 0.75, 0.184], ["In", 0.25, 0.5, 0.184], ["Al", 0.5, 0.25, 0.184], ["In", 0.75, 0.0, 0.184], ["Al", 0.5, 0.75, 0.184], ["In", 0.75, 0.5, 0.184], ["As", 0.1142, 0.125, 0.138], ["As", 0.3858, 0.375, 0.138], ["As", 0.1142, 0.625, 0.138], ["As", 0.3858, 0.875, 0.138], ["As", 0.6142, 0.125, 0.138], ["As", 0.8858, 0.375, 0.138], ["As", 0.6142, 0.625, 0.138], ["As", 0.8858, 0.875, 0.138], ["Al", 0.995, 0.0041, 0.0937], ["In", 0.2468, 0.2574, 0.0893], ["Al", 0.9982, 0.5028, 0.093], ["In", 0.2574, 0.743, 0.0917], ["Al", 0.5016, 0.0016, 0.0887], ["In", 0.746, 0.2534, 0.0914], ["Al", 0.5, 0.5, 0.0891], ["In", 0.7368, 0.7624, 0.0897], ["As", 0.1115, 0.3915, 0.0447], ["As", 0.3986, 0.1454, 0.0407], ["As", 0.1182, 0.8819, 0.0532], ["As", 0.3831, 0.6157, 0.0407], ["As", 0.6195, 0.3801, 0.0395], ["As", 0.8764, 0.121, 0.0465], ["As", 0.5956, 0.8702, 0.038], ["As", 0.8824, 0.6301, 0.0477], ["Al", 0.9821, 0.2655, 0.0074], ["In", 0.2658, 0.9955, 0.0093], ["Al", 0.0054, 0.7562, 0.008], ["In", 0.2225, 0.5292, 0.9897], ["Al", 0.5309, 0.2486, 0.9869], ["In", 0.7253, 0.0165, 0.9989], ["Al", 0.4286, 0.7346, 0.9775], ["In", 0.7797, 0.4908, 0.9972], ["O", 0.3387, 0.8535, 0.9791], ["O", 0.5064, 0.1691, 0.8759], ["Hf", 0.6177, 0.7981, 0.8878], ["O", 0.1718, 0.9753, 0.9507], ["Hf", 0.1442, 0.7184, 0.6774], ["O", 0.6303, 0.2131, 0.6537], ["O", 0.2769, 0.4893, 0.5713], ["Hf", 0.3792, 0.6593, 0.8865], ["O", 0.3038, 0.2695, 0.6893], ["O", 0.4656, 0.6167, 0.5119], ["O", 0.0038, 0.5932, 0.8557], ["O", 0.9876, 0.2542, 0.5523], ["Hf", 0.6371, 0.5685, 0.7046], ["O", 0.5633, 0.2919, 0.5643], ["O", 0.7091, 0.4957, 0.6528], ["O", 0.7397, 0.9919, 0.6779], ["O", 0.8229, 0.2144, 0.694], ["O", 0.2708, 0.8003, 0.8885], ["Hf", 0.6206, 0.8972, 0.5874], ["O", 0.7828, 0.5056, 0.929], ["Hf", 0.477, 0.2274, 0.8183], ["O", 0.7628, 0.9875, 0.934], ["O", 0.9318, 0.0268, 0.6495], ["O", 0.2071, 0.7117, 0.7403], ["O", 0.984, 0.0339, 0.8972], ["O", 0.5959, 0.392, 0.7177], ["Hf", 0.413, 0.0228, 0.7369], ["Hf", 0.8694, 0.3564, 0.9145], ["O", 0.7226, 0.0482, 0.5878], ["O", 0.3172, 0.6588, 0.947], ["O", 0.2341, 0.04, 0.7371], ["Hf", 0.3545, 0.0896, 0.5591], ["O", 0.9703, 0.4903, 0.7744], ["O", 0.7823, 0.2741, 0.6009], ["O", 0.1493, 0.6227, 0.6261], ["O", 0.7724, 0.7052, 0.5217], ["O", 0.9972, 0.7182, 0.5697], ["Ca", 0.3855, 0.942, 0.851], ["O", 0.5464, 0.8555, 0.6454], ["Hf", 0.1481, 0.6121, 0.5602], ["Hf", 0.3412, 0.3261, 0.9094], ["O", 0.4028, 0.3895, 0.4963], ["O", 0.8944, 0.8817, 0.4857], ["O", 0.7035, 0.5751, 0.7594], ["Hf", 0.9063, 0.8957, 0.9186], ["O", 0.1366, 0.1255, 0.6474], ["Hf", 0.0093, 0.4242, 0.8327], ["O", 0.8845, 0.3473, 0.9781], ["O", 0.9351, 0.8508, 0.9755], ["Hf", 0.4052, 0.3829, 0.5596], ["O", 0.9397, 0.2664, 0.8103], ["O", 0.0524, 0.7998, 0.899], ["O", 0.0618, 0.1876, 0.9733], ["Hf", 0.6217, 0.1369, 0.5469], ["Ca", 0.8218, 0.6345, 0.6232], ["O", 0.7885, 0.8674, 0.7436], ["Hf", 0.699, 0.9906, 0.7875], ["O", 0.3604, 0.8586, 0.7474], ["O", 0.4724, 0.3629, 0.6459], ["O", 0.7361, 0.7051, 0.6809], ["Hf", 0.0813, 0.9874, 0.6204], ["Hf", 0.6266, 0.6772, 0.8009], ["O", 0.7277, 0.0818, 0.8433], ["O", 0.7755, 0.8224, 0.5944], ["O", 0.8334, 0.0764, 0.7619], ["Hf", 0.3832, 0.6772, 0.7363], ["O", 0.7458, 0.2221, 0.5147], ["O", 0.0463, 0.782, 0.793], ["O", 0.042, 0.5958, 0.7029], ["O", 0.9868, 0.9789, 0.5654], ["O", 0.4189, 0.4947, 0.875], ["O", 0.879, 0.3919, 0.4848], ["Hf", 0.9021, 0.9758, 0.7119], ["O", 0.02, 0.0976, 0.7276], ["O", 0.2443, 0.1865, 0.5194], ["Hf", 0.925, 0.2343, 0.7485], ["O", 0.5096, 0.0868, 0.5963], ["Hf", 0.6454, 0.0974, 0.9022], ["Hf", 0.8308, 0.6159, 0.8673], ["Hf", 0.1108, 0.1159, 0.9238], ["Hf", 0.7878, 0.1281, 0.6388], ["Ca", 0.3588, 0.5637, 0.6319], ["O", 0.6336, 0.5086, 0.4878], ["O", 0.3422, 0.3162, 0.8449], ["O", 0.4011, 0.9178, 0.5761], ["Ca", 0.6045, 0.4403, 0.8918], ["O", 0.3929, 0.8736, 0.4906], ["O", 0.7948, 0.7709, 0.8967], ["O", 0.0589, 0.5257, 0.5182], ["O", 0.4784, 0.7596, 0.8517], ["O", 0.6267, 0.1642, 0.7819], ["O", 0.0585, 0.0689, 0.4825], ["O", 0.0336, 0.8555, 0.7079], ["Hf", 0.1949, 0.8031, 0.9435], ["O", 0.2356, 0.714, 0.5212], ["O", 0.4499, 0.5965, 0.7885], ["O", 0.6471, 0.6165, 0.8613], ["O", 0.2553, 0.6211, 0.8419], ["O", 0.7542, 0.4819, 0.5692], ["O", 0.3491, 0.7209, 0.5966], ["O", 0.5236, 0.722, 0.9337], ["Hf", 0.66, 0.2396, 0.7224], ["Hf", 0.3661, 0.8602, 0.6359], ["O", 0.3256, 0.7244, 0.6754], ["Hf", 0.0863, 0.1255, 0.5362], ["O", 0.353, 0.2348, 0.5924], ["O", 0.835, 0.436, 0.8544], ["O", 0.5259, 0.4982, 0.5826], ["Hf", 0.8442, 0.3363, 0.5446], ["O", 0.482, 0.3305, 0.9452], ["O", 0.1674, 0.4349, 0.8027], ["Hf", 0.1274, 0.743, 0.8456], ["Hf", 0.1096, 0.4766, 0.7408], ["O", 0.0187, 0.3363, 0.8891], ["O", 0.7507, 0.2511, 0.8948], ["O", 0.2197, 0.8821, 0.8187], ["O", 0.2866, 0.501, 0.7335], ["Hf", 0.639, 0.5947, 0.5386], ["O", 0.5786, 0.9639, 0.7414], ["O", 0.6129, 0.9603, 0.5253], ["O", 0.7742, 0.3109, 0.763], ["O", 0.4892, 0.1843, 0.7139], ["O", 0.1955, 0.0355, 0.5749], ["O", 0.3851, 0.0221, 0.6679], ["O", 0.1848, 0.8666, 0.6411], ["O", 0.6186, 0.1428, 0.9659], ["O", 0.8047, 0.6832, 0.8141], ["O", 0.4649, 0.5563, 0.6954], ["O", 0.2602, 0.1798, 0.9091], ["O", 0.5697, 0.7487, 0.5627], ["Hf", 0.3365, 0.4704, 0.8142], ["Hf", 0.8924, 0.8302, 0.5484], ["O", 0.5566, 0.9512, 0.8939], ["O", 0.0732, 0.314, 0.7237], ["O", 0.4716, 0.1064, 0.5115], ["Ca", 0.9059, 0.6808, 0.7558], ["Hf", 0.1687, 0.1704, 0.7032], ["Hf", 0.6376, 0.3809, 0.6152], ["Hf", 0.452, 0.1835, 0.6478], ["Hf", 0.1771, 0.8734, 0.7606], ["Hf", 0.4181, 0.3851, 0.7134], ["O", 0.2408, 0.4255, 0.9386], ["O", 0.6548, 0.8465, 0.8198], ["O", 0.6101, 0.3391, 0.8324], ["O", 0.5584, 0.7297, 0.7334], ["Hf", 0.403, 0.7571, 0.5401], ["O", 0.414, 0.0761, 0.7966], ["O", 0.1114, 0.6832, 0.9795], ["Hf", 0.753, 0.2552, 0.8238], ["Hf", 0.6543, 0.8491, 0.699], ["O", 0.4194, 0.3523, 0.7747]]}, "definitions": "The barrier for holes is the channel's valence edge less the insulator's, and that for electrons is the insulator's conduction edge less the channel's. By our own rule, the glass's valence edge passes over one filled level for every 20 anions, which in oxides usually puts it 0.2 to 0.7 eV under the highest, and with nitrogen can put it further. Its conduction edge passes over up to as many empty levels that are spread over fewer than ten atoms.", "run_times": ["r²SCAN and HSE06 on the channel's crystal in our DFT code (8 atoms): 322 s on 16 vCPUs (Intel Xeon).", "melt, quench and vibrations of the glass with PET-MAD, 6 runs (99 atoms): 1,165 to 2,119 s each on 4 vCPUs (AMD EPYC, Intel Xeon).", "r²SCAN relaxation of the glass in our DFT code, 6 runs (99 atoms): 106 to 568 s each on 16 vCPUs (AMD EPYC, Intel Xeon).", "levels of the glass in our DFT code, once with HSE06 and twice with dielectric-dependent PBE0, 6 runs (99 atoms): 459 to 1,024 s each on 16 vCPUs (AMD EPYC, Intel Xeon).", "melt and quench of the insulator on the channel with PET-MAD, 10 runs (239 atoms): 712 to 2,001 s each on 16 vCPUs (AMD EPYC, Intel Xeon).", "r²SCAN relaxation of the stack in our DFT code, 10 runs (239 atoms): 328 to 1,523 s each on 16 vCPUs (AMD EPYC, Intel Xeon)."]}